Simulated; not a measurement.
{"formula": "ErAu", "space_group": "Cmcm", "property": "Bader charges", "method": {"name": "r²SCAN, with Bader's analysis of the density", "program": "our DFT code", "known_error": "In our tests on ten compounds of lanthanides with 4f in the core, our DFT code's charge on the lanthanide was 0.03 to 0.08 e higher than VASP's, and no other element's differed by more."}, "notes": ["A Bader charge is not an oxidation state: in a salt it's usually smaller, and in an alloy it also counts how the atoms share the space.", "Our own script averages the atoms' charges, and gives any maximum of the density on a bond between two like atoms of a non-metal or metalloid to those atoms.", "Electrons between the atoms, as in an electride, count as an atom's unless the density has a maximum there.", "The values leave out spin–orbit coupling.", "The remaining notes are on the crystal's structure and ground state.", "Er is calculated as trivalent, with its 4f electrons held in the core, so their moment and levels are left out. Its PAW file is pslibrary's, regenerated with an added f projector that was set by agreement with VASP.", "The ground state's values with spin–orbit coupling are our DFT code's without it, plus the changes that VASP finds in r²SCAN, since our DFT code can't add it with our PAW files that hold 4f electrons in the core."], "caution": "The crystal's structure or ground state is in some doubt; see the notes after the results.", "structure": {"cell": {"a": 3.675, "b": 10.817, "c": 4.595}, "sites": [["Er", "4c", 0, 0.1386, 0.25], ["Au", "4c", 0, 0.4111, 0.25]], "relaxed_in": "r²SCAN", "starting_structure": "a calculated one from the Materials Project"}, "values": {"mean_charges_e": {"Er": 1.65, "Au": -1.65}, "mean_basin_volumes_Å3": {"Er": 16.3, "Au": 29.3}}, "ground_state": {"method": "r²SCAN", "program": "our DFT code", "energy_above_hull_meV_per_atom": 0, "magnetic_order_without_4f_moments": "none"}, "notes_on_the_results": {"notes": ["The remaining notes are on the crystal's structure and ground state.", "Only estimates put some other structures of this formula higher, so one may still be lower. They rest partly on a stored DFT result in VASP's r²SCAN, shifted by a fit to the scale of our DFT code's r²SCAN, and partly on a structure that a learned potential relaxed, and DFT didn't."]}, "run_times": {"this_property": ["Our DFT code, r²SCAN single point with Bader charges (4 atoms, 2,160 k-points): 28 s on 4 vCPUs (AMD EPYC)."]}}